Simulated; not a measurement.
{"formula": "Zn", "space_group": "P6_3/mmc", "property": "the thermal expansion, the Grüneisen parameter, and the volume and bulk modulus when warm", "method": {"name": "quasi-harmonic phonons, starting from the crystal as relaxed in r²SCAN", "program": "The DFT code; the learned potential PET-OMAD; the learned potential PET-MAD; the learned potential PET-OMat", "settings": {"functional": "PBEsol", "axes": false}, "run_in": "PBEsol", "in_general": "Phonons at a few wavevectors are calculated with the crystal pulled and pushed, after relaxing it in the chosen functional. Grüneisen's relation gives the expansion, at the volume of 0 K. Further anharmonicity and magnetic disorder are left out. For 50 simple crystals at 300 K, PBEsol and r²SCAN were typically 5–10% off measurement, and one time in ten a quarter off (Adachi, 2009; Corruccini and Gniewek, 1961; others). The DFT code gives the forces and stresses. Our own scripts take the compliance and the phonons by finite differences, and sum over the modes. Learned potentials, on structures that they relaxed, usually guide the choice of wavevectors and swelling."}, "caution": "Some of these results are doubtful; see the notes after them.", "structure": {"cell": {"a": 2.623, "c": 4.812}, "sites": [["Zn", "2c", "1/3", "2/3", 0.25]], "relaxed_in": "r²SCAN", "starting_structure": "a measured one from the Crystallography Open Database"}, "values": {"mean_linear_thermal_expansion_at_300_K_by_PBEsol_in_10⁻⁶/K": null, "mean_linear_thermal_expansion_from_300_to_1000_K_by_PBEsol_in_10⁻⁶/K": null, "mean_Grüneisen_parameter_at_300_K_by_PBEsol": null, "thermal_pressure_coefficient_at_300_K_by_PBEsol_in_MPa/K": null, "Reuss_bulk_modulus_at_300_K_by_PBEsol_in_GPa": null, "heat_capacity_at_constant_pressure_at_300_K_by_PBEsol_in_J/(K·mol_of_atoms)": null, "volume_at_300_K_with_vibrations_by_PBEsol_in_Å³_per_atom": null, "mean_linear_thermal_expansion_at_300_K_in_the_full_quasi-harmonic_approximation_by_PBEsol_in_10⁻⁶/K": null, "share_of_the_positive_part_of_the_expansion_at_300_K_that_modes_with_a_negative_Grüneisen_parameter_cancel_by_PBEsol_in_%": null}, "notes_on_the_results": {"notes": ["Thermal expansion, quasi-harmonic to first order, in the DFT code with PBEsol, after relaxing the crystal again in that method, to 14.12 Å³ per atom. The expansion isn't settled, since some modes change so steeply with strain that the approximation fails by 300 K, as it does near a soft mode or in a very anharmonic crystal. The mode most at fault lies at 55 cm⁻¹, and has a Grüneisen parameter of 8.2. Taken at face value it gives a mean linear coefficient of 30.0 × 10⁻⁶/K. The numbers that follow may be far off, and aren't counted as results. The phonons are frozen waves at 14 special wavevectors, in supercells of up to 12 atoms, with the crystal pulled and pushed by up to 0.8%. The wavevectors were chosen by the learned potentials PET-OMAD and PET-OMat, which give 37.7 and 63.1 × 10⁻⁶/K for the mean coefficient, on structures that the potentials relaxed and DFT didn't.", "At 300 K the mean linear coefficient is 30.0 × 10⁻⁶/K. The mean coefficient is 26.6 at 100 K, 29.3 at 200 K, 30.4 at 400 K and 30.7 at 500 K. By 700 K its mean length has changed by over 1.7%, beyond which this first-order theory isn't trusted. At face value, and if the crystal stays solid, it gives 31.1 at 700 K, 31.7 at 1000 K, 32.3 at 1300 K and an average of 31.0 from 300 to 1000 K, which isn't counted as a result. The modes and the stiffness are kept as at 0 K, so a real crystal's coefficient usually rises further when hot.", "At 300 K the coefficient is the mean Grüneisen parameter, 2.29, times the heat capacity, 2.84 J/(K cm³), over three times the bulk modulus, 72.3 GPa by Reuss's bound, all at the volume that zero-point motion gives at 0 K. The first two multiply to the thermal pressure coefficient, by which the pressure rises at fixed volume: 6.51 MPa/K. The full quasi-harmonic approximation, which lets the crystal soften as it swells, runs away by 300 K. Here the full approximation takes each frequency as a straight line in the strain. In our test on seven cubic crystals, a fifth to a third of its rise over the first-order value came from that simplification.", "The lowest third of the modes, at 70 cm⁻¹ on average, have a Grüneisen parameter of 5.11, and add 22.7 × 10⁻⁶/K to the mean coefficient. For the middle third (116 cm⁻¹) those are 1.23 and 5.4, and for the highest (184 cm⁻¹) 0.32 and 1.4. Each parameter may be off by 0.4 or more. The electrons add 0.6 × 10⁻⁶/K to the mean coefficient. Modes with a negative Grüneisen parameter cancel 4% of what the rest adds.", "Zero-point motion changes the static crystal's volume by +0.49%, and warming to 300 K by a further +2.25%, which makes 14.51 Å³ per atom. The bulk modulus, 85.1 GPa in the static crystal, changes far more steeply with that than a crystal's usually does. So the 10.4 GPa that it comes to when warm isn't counted as a result, and the coefficients, which are divided by it, are less sure. The heat capacity at 300 K is 24.3 J/(K·mol of atoms) at constant volume, and 25.8 at constant pressure. Of each, 0.1 is the electrons'.", "The calculated modes' frequencies follow, in cm⁻¹ at the volume of 0 K, with each one's Grüneisen parameter under an even pressure in brackets. At q = (0, 0, 1/6), which stands for 1.9% of the zone: 2 × 27 (3.02), 35 (5.24), 2 × 77 (3.62), 151 (4.78). At A, which stands for 0.9% of the zone: 4 × 62 (3.60), 2 × 104 (5.80). At q = (1/6, 0, 1/6), which stands for 11.1% of the zone: 43 (2.68), 64 (−0.43), 87 (2.31), 109 (1.02), 115 (1.51), 144 (4.26). At q = (1/6, 0, 1/2), which stands for 5.6% of the zone: 2 × 74 (1.07), 2 × 77 (2.44), 2 × 136 (1.93). At q = (1/3, 0, 1/6), which stands for 11.1% of the zone: 57 (4.92), 104 (−0.82), 110 (6.50), 112 (0.64), 182 (−0.10), 190 (0.14). At q = (1/3, 0, 1/2), which stands for 5.6% of the zone: 2 × 83 (6.01), 2 × 105 (0.00), 2 × 191 (0.26). At q = (1/2, 0, 1/6), which stands for 5.6% of the zone: 64 (6.83), 85 (11), 118 (−0.64), 124 (0.68), 209 (−0.15), 219 (0.17). At L, which stands for 2.8% of the zone: 2 × 79 (7.48), 2 × 119 (−0.22), 2 × 217 (0.14). At q = (1/6, 1/6, 1/6), which stands for 11.1% of the zone: 50 (4.81), 93 (−0.74), 112 (1.07), 116 (5.01), 171 (−0.18), 172 (0.26). At q = (1/6, 1/6, 1/2), which stands for 5.6% of the zone: 2 × 87 (4.48), 2 × 106 (0.90), 2 × 175 (0.53). At q = (1/3, 1/6, 1/6), which stands for 22.2% of the zone: 57 (7.90), 89 (7.71), 127 (−0.68), 142 (0.38), 195 (−0.28), 205 (0.07). At q = (1/3, 1/6, 1/2), which stands for 11.1% of the zone: 2 × 81 (6.22), 2 × 136 (0.07), 2 × 202 (0.08). At q = (1/3, 1/3, 1/6), which stands for 3.7% of the zone: 2 × 70 (9.34), 165 (−0.78), 2 × 173 (−0.02), 183 (0.13). At H, which stands for 1.9% of the zone: 2 × 77 (6.32), 2 × 175 (−0.59), 2 × 176 (−0.46). Here q is in the reciprocal axes of the conventional cell.", "In DFT the crystal is stable at the wavevectors that were calculated, near the volume that zero-point motion gives it. The electrons are smeared by 0.25 eV, which can hide an instability that comes from states near the Fermi level. The crystal is stable throughout the zone in the learned potentials PET-OMAD and PET-OMat, on structures that the potentials relaxed and DFT didn't. But in the learned potential PET-MAD, which relaxes the structure in place of DFT, the crystal doesn't keep its structure. None of the distortions that DFT tried, frozen in with nothing relaxed, lowers its energy noticeably. If it has a very soft mode after all, DFT's wavevectors miss what that adds. Left out are defects, melting and other changes of phase, and any anharmonicity beyond the modes' shift with strain. In our test the first-order coefficient in plain PBEsol was 12% too low for Ti, and 14% for Cu."], "on_the_method": {"caveats": ["The full quasi-harmonic approximation, which lets the crystal soften as it swells, runs away by 300 K. Here the full approximation takes each frequency as a straight line in the strain. In our test on seven cubic crystals, a fifth to a third of its rise over the first-order value came from that simplification.", "The crystal is stable throughout the zone in the learned potentials PET-OMAD and PET-OMat, on structures that the potentials relaxed and DFT didn't. But in the learned potential PET-MAD, which relaxes the structure in place of DFT, the crystal doesn't keep its structure. None of the distortions that DFT tried, frozen in with nothing relaxed, lowers its energy noticeably. If it has a very soft mode after all, DFT's wavevectors miss what that adds. Left out are defects, melting and other changes of phase, and any anharmonicity beyond the modes' shift with strain. In our test the first-order coefficient in plain PBEsol was 12% too low for Ti, and 14% for Cu."]}}, "run_times": {"this_calculation": ["PBEsol single point, 57 runs: from 1 s (2 atoms, 405 k-points) to 50 s (12 atoms, 192 k-points) on 4 vCPUs (Intel Xeon), summing to 31 min.", "PBEsol relaxation, 2 runs (2 atoms, 5 steps): 10 s (3,971 k-points) and 20 s (8,750 k-points) on 4 vCPUs (Intel Xeon).", "The learned potential PET-OMAD, relaxation, and quasi-harmonic phonons in supercells (2-atom unit cell): 11 s on 4 vCPUs (AMD EPYC).", "The learned potential PET-MAD, relaxation (2 atoms): 11 s on 4 vCPUs (AMD EPYC).", "The learned potential PET-OMat, relaxation, and quasi-harmonic phonons in supercells (2-atom unit cell): 15 s on 4 vCPUs (AMD EPYC).", "The learned potential PET-MAD, search for soft phonons and shears in small supercells, with nothing relaxed (2-atom unit cell, 17 irreducible q-points): 21 s on 4 vCPUs (AMD EPYC).", "The learned potential PET-OMat, search for soft phonons and shears in small supercells, with nothing relaxed (2-atom unit cell, 17 irreducible q-points): 15 s on 4 vCPUs (AMD EPYC).", "Together these used 2.2 vCPU-hours."]}}